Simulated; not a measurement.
{"formula": "SnSiP", "space_group": "Cmcm", "property": "electric field gradients and quadrupole couplings", "method": {"name": "r²SCAN+rVV10", "program": "dft", "known_error": "In our tests on 74 crystals, 83 quadrupole couplings of various elements lay typically 10% from the measured ones, and within 25% four times in five, though small ones can be far off."}, "notes": ["The gradients are for atoms at rest. Vzz is the tensor's principal value of largest size.", "Spin–orbit coupling is left out, which can move the gradients at and beside Sn. In our tests it moved some heavy elements' by next to nothing, and Bi's in Bi₂Se₃ by over half."], "caution": "Some of these results are doubtful; see the notes after them.", "values": {"sites": {"Sn": {"Vzz_1e21_V_per_m2": 8.11, "asymmetry": 0.95}, "Si": {"Vzz_1e21_V_per_m2": 1.33, "asymmetry": 0.48}, "P": {"Vzz_1e21_V_per_m2": -2.36, "asymmetry": 0.12, "Vzz_axis": "along c"}}}, "structure": {"cell": {"a": 3.484, "b": 18.958, "c": 4.129}, "sites": [["Sn", "4c", 0, 0.1958, 0.25], ["Si", "4c", 0, 0.4683, 0.25], ["P", "4c", 0, 0.8939, 0.25]], "relaxed_in": "r²SCAN+rVV10", "starting_structure": "a calculated one from the Alexandria database"}, "ground_state": {"method": "r²SCAN+rVV10", "program": "dft", "energy_above_hull_meV_per_atom": 74, "magnetic_order": "none"}, "notes_on_the_results": {"notes": ["By Löwdin's projections, P's p orbital along the axis of Vzz holds 1.34 electrons, and the two across it 1.16 each on average. These counts move charge from anions to cations, so they compare only between sites with like neighbours, and to about 0.03 electron. In our tests an imbalance of under 0.2 electron followed the gradient poorly.", "At Sn and Si, a coarser mesh of k-points may change the gradient by up to a quarter, or by 0.04 × 10²¹ V/m² where it is small.", "Where the asymmetry is near 1, Vzz's sign and axis say little."]}, "run_times": {"this_property": ["r²SCAN+rVV10 single point with electric field gradients, 2 runs (6 atoms): 4 s (1,404 k-points) and 12 s (3,000 k-points) on 16 vCPUs (AMD EPYC).", "r²SCAN+rVV10 single point (6 atoms, 630 k-points): 19 s on 4 vCPUs (AMD EPYC).", "Together these used 5.5 vCPU-minutes."]}}